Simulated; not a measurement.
{"formula": "ScPtGe", "space_group": "P-62m", "property": "Bader charges", "method": {"name": "r²SCAN, with Bader's analysis of the density", "program": "our DFT code", "known_error": "In our tests on over 100 crystals, our DFT code's and VASP's mean charges of an element differed by 0.01 e in the median, and by about 0.3 e at most, in perchlorates, where our DFT code's match a calculation with all the electrons."}, "notes": ["Sites are numbered by element in the order of the structure's list, and are given only where an element's atoms differ by 0.05 e or more.", "A Bader charge is not an oxidation state: in a salt it's usually smaller, and in an alloy it also counts how the atoms share the space.", "Our own script averages the atoms' charges, and gives any maximum of the density on a bond between two like atoms of a non-metal or metalloid to those atoms.", "Electrons between the atoms, as in an electride, count as an atom's unless the density has a maximum there.", "The values leave out spin–orbit coupling."], "caution": "The crystal's structure or ground state is in some doubt; see the notes after the results.", "structure": {"cell": {"a": 6.993, "c": 3.682}, "sites": [["Sc", "3f", 0.3974, 0, 0], ["Pt", "1a", 0, 0, 0], ["Pt", "2d", "1/3", "2/3", 0.5], ["Ge", "3g", 0.7349, 0, 0.5]], "relaxed_in": "r²SCAN", "starting_structure": "a calculated one from the Open Quantum Materials Database"}, "values": {"mean_charges_e": {"Sc": 1.67, "Pt": -1.61, "Ge": -0.06}, "charges_of_unlike_sites_e": {"Pt1": -1.36, "Pt2": -1.74}, "mean_basin_volumes_Å3": {"Sc": 10.5, "Pt": 24.1, "Ge": 17.4}}, "ground_state": {"method": "r²SCAN", "program": "our DFT code", "energy_above_hull_meV_per_atom": 48, "magnetic_order": "none"}, "notes_on_the_results": {"notes": ["The remaining notes are on the crystal's structure and ground state.", "The crystal lies 48 meV per atom above another structure of this formula, one from the Materials Project in space group Pnma."]}, "run_times": {"this_property": ["Our DFT code, r²SCAN single point with Bader charges (9 atoms, 686 k-points): 46 s on 4 vCPUs (Intel Xeon)."]}}